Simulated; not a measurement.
{"formula": "CdCN2", "space_group": "R-3m", "property": "point defect", "of": {"defect": "O on N's site"}, "method": {"name": "DD-RSH-CAM supercell at one k-point, with the atoms held where r²SCAN left them after a search in PBEsol, and corrected for its size", "program": "VASP 6.6.1, with our DFT code for the band gap and the permittivities, and pydefect 0.10.1 for the correction", "known_error": "Seventeen donors' levels were 0.19 eV from measured ones on average, but the six deeper than 0.1 eV were 0.4 off and the worst 1.7."}, "notes": ["Charges from +1 to −1 were calculated, in a supercell of 64 atoms whose images lie 9.5 Å apart. There, at one mean-value k-point, away from Γ, VASP relaxed nine defect structures with PBEsol, and then, with r²SCAN, the best at each charge that the defect held. A relaxation stops, often at its first step in the second functional, once it is predicted to gain under 4 meV more in the first or 8 meV in the second, and that gain is counted. One that runs out of steps may have up to 50 meV left. The size correction (after Kumagai and Oba) uses a static permittivity of 8.1 to 16.9 by axis.", "VASP then ran DD-RSH-CAM on four of the defect's structures and on the perfect cell, with the atoms held. Those are the states that were stable in r²SCAN or might become so, and the hybrid hasn't tested any other charge. The valence-band top is the perfect cell's highest level, moved by r²SCAN's step from its k-point to the true top, and the gap of 4.6 eV is DD-RSH-CAM's by our DFT code. DD-RSH-CAM's share of exact exchange falls from 100% at short range to 24% at long range, which is the inverse of the crystal's electronic permittivity, and is half way between at 0.3 Å.", "Only the nearest neighbours are listed, so longer bonds may be left out.", "The remaining notes are on the crystal's structure and ground state.", "The gap in r²SCAN is typically 20 to 30% too narrow, by our tests."], "caution": "Some of these results are doubtful; see the notes after them.", "values": {"host_band_gap_eV": 4.57, "stable_charges": [1, -1], "transition_levels": [{"charges": "+1/-1", "above_valence_band_eV": 3.37, "below_conduction_band_eV": 1.2}]}, "structure": {"cell": {"a": 3.547, "c": 14.549}, "sites": [["Cd", "3a", 0, 0, 0], ["C", "3b", 0, 0, 0.5], ["N", "6c", 0, 0, 0.4156]], "relaxed_in": "r²SCAN", "starting_structure": "a measured one from the Crystallography Open Database"}, "ground_state": {"method": "r²SCAN", "program": "our DFT code", "energy_above_hull_meV_per_atom": 0, "magnetic_order": "none"}, "notes_on_the_results": {"notes": ["As the Fermi level rises through the gap, the defect's charge goes from +1 to −1. (+1/−1) lies 3.37 eV above the valence-band top and 1.20 eV below the conduction-band bottom. It takes more than one electron at once (negative U), and there the charge 0 lies 0.32 eV higher.", "Counting from the valence-band top, the study from r²SCAN's energies, in HSE06's gap of 3.6 eV, has (+1/0) at 2.43 eV; (0/−1) unsettled at 2.53 eV. That puts (+1/0) 1.20 eV below HSE06's conduction-band bottom. That study's energy at a charge of 0 isn't plain r²SCAN's, whose self-interaction tends to spread a carrier. The trapped electron's energy is taken from its orbital, as calculated in the same structure without that carrier. Not all of that study's levels are settled.", "At a charge of +1, it has 1 C at 1.21 Å, where N had 1 C at 1.23 Å. At a charge of −1, it has 1 C at 1.33 Å, where N had 1 C at 1.23 Å, and lies 1.0 Å off the site.", "At a charge of +1, DD-RSH-CAM leaves a force of 1.0 eV/Å, net of any in the perfect cell, on an atom, so that state might gain up to some tenths of an eV by relaxing. With self-interaction taken out, the study in r²SCAN traps an electron 1.20 eV from the conduction-band bottom, at a charge of 0. Methods can differ by half an eV or more on such a carrier, even on one structure."]}, "run_times": {"this_property": ["Our DFT code, r²SCAN DFPT permittivity and Born charges with their ground state (4 atoms, 320 k-points, further k-points of its own for the field's response): 9 s on 4 vCPUs (AMD EPYC).", "Our DFT code, RPA@r²SCAN dielectric matrix at one q-point with its ground state (4 atoms, 16 k-points, 474 empty bands, 150 eV screening cutoff): 4 s on 4 vCPUs (AMD EPYC).", "Our DFT code, DD-RSH-CAM single point (4 atoms, 196 k-points): 7 s on 16 vCPUs (AMD EPYC).", "Our DFT code, DD-RSH-CAM's screened stand-in single point with band energies (4 atoms, 196 k-points, bands at 2 k-points): 15 s on 16 vCPUs (AMD EPYC).", "Our DFT code, r²SCAN single point (4 atoms, 196 k-points): 4 s on 4 vCPUs (AMD EPYC).", "Our DFT code, HSE06 single point with band energies (4 atoms, 196 k-points, bands at 2 k-points): 13 s on 16 vCPUs (AMD EPYC).", "Our DFT code, r²SCAN single point with band energies (4 atoms, 320 k-points, bands at 4 k-points): 4 s on 4 vCPUs (AMD EPYC).", "Our DFT code, r²SCAN DFPT Γ-point phonons, permittivity and Born charges with their ground state (4 atoms, 320 k-points, further k-points of its own for the field's response): 14 s on 4 vCPUs (AMD EPYC).", "pydefect, finite-size charge corrections, 14 runs: 2 to 4 s each on 4 vCPUs, summing to 37 s.", "Its runs, timed or not, include those on the perfect crystal, and the semilocal search for the defect's structures."]}}